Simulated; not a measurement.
{"formula": "La2Pd3Ga4Ge", "space_group": "P-4m2", "property": "orbital make-up of the electronic states", "method": {"name": "r²SCAN, with Löwdin's projections of the states", "program": "our DFT code", "known_error": "In our tests on 61 crystals, our DFT code and VASP agreed within 0.05 eV on a centre and 1 point on a share nine times in ten, but another choice of orbitals often changes a share by 10 to 60% of itself, and typically moves a centre by 0.1 eV, or by 0.3 for an early metal's d and 0.7 for a metal's p."}, "notes": ["Our DFT code projects the states on free atoms' orbitals, made orthogonal by Löwdin's method, and our own script averages over energy, so counts and shares are approximate.", "A shell's centre is the mean energy of the middle 80% of its filled states, over all its element's atoms, and its marks are the means around their 10% and 90% points. Its count includes its share of the bonds, so a formally empty shell has one too.", "Energies are from the Fermi level, and states are counted down to −12 eV, or −17 for La 5d, Ga 4s, Ga 4p, Ge 4s and Ge 4p. A shell may have gaps between its marks, so its centre is a mean and needn't be a level. Weight in a distant band can pull a mark far out, and the centre too.", "Densities of states are of both spins, and are converged to about 5%, except beside narrow peaks and in dips. Those at the Fermi level are averaged over about 0.1 eV, so beside a steep edge they take in its tail.", "The rest of the states lies in shells that aren't named, such as most elements' outer s, or in no orbital, as between the atoms. Most metals' empty p shells aren't projected on, so their neighbours' counts and shares take in part of that weight.", "The d shell of La is wide enough to take in part of the neighbours' states, so its weight in the filled states and at the Fermi level can be too high.", "The f shell of La is empty in the free atom, so its count is mixed in from other states, and its weight in the filled states and at the Fermi level depends much on the projection."], "structure": {"cell": {"a": 4.373, "c": 10.339}, "sites": [["La", "2g", 0, 0.5, 0.2525], ["Pd", "1a", 0, 0, 0], ["Pd", "2g", 0, 0.5, 0.6249], ["Ga", "1c", 0.5, 0.5, 0.5], ["Ga", "1d", 0, 0, 0.5], ["Ga", "2g", 0, 0.5, 0.8633], ["Ge", "1b", 0.5, 0.5, 0]], "relaxed_in": "r²SCAN", "starting_structure": "a calculated one from the Alexandria database"}, "values": {"filled_shells": {"La 5d": {"electrons_per_atom": 2.0, "centre_eV": -2.39, "lower_mark_eV": -6.9, "upper_mark_eV": -0.2}, "La 4f": {"electrons_per_atom": 0.2, "centre_eV": -1.75, "lower_mark_eV": -4.8, "upper_mark_eV": -0.2}, "Pd 4d": {"electrons_per_atom": 9.2, "centre_eV": -3.39, "lower_mark_eV": -4.7, "upper_mark_eV": -2.1}, "Ga 4s": {"electrons_per_atom": 1.1, "centre_eV": -6.43, "lower_mark_eV": -8.9, "upper_mark_eV": -1.7}, "Ga 4p": {"electrons_per_atom": 2.1, "centre_eV": -2.8, "lower_mark_eV": -6.8, "upper_mark_eV": -0.3}, "Ge 4s": {"electrons_per_atom": 1.3, "centre_eV": -8.64, "lower_mark_eV": -10.6, "upper_mark_eV": -2.6}, "Ge 4p": {"electrons_per_atom": 2.7, "centre_eV": -3.59, "lower_mark_eV": -7.3, "upper_mark_eV": -1.0}}, "states_at_the_fermi_level_per_eV_per_atom": 0.56, "mean_states_per_eV_per_atom_in_ranges_from_the_fermi_level": {"−1.5 to 0 eV": 0.51, "−0.3 to 0 eV": 0.61, "0 to 0.3 eV": 0.49, "0 to 1.5 eV": 0.38}, "shares_at_the_fermi_level_percent": {"Ga 4p": 37, "La 5d": 32, "Pd 4d": 12, "Ge 4p": 4, "Ga 4s": 4, "La 4f": 3, "Ge 4s": 1, "the rest": 6}, "states_at_the_fermi_level_per_eV_per_atom_of_its_element": {"La 5d": 0.88, "La 4f": 0.092, "Pd 4d": 0.22, "Ga 4s": 0.06, "Ga 4p": 0.51, "Ge 4s": 0.054, "Ge 4p": 0.24}}, "ground_state": {"method": "r²SCAN", "program": "our DFT code", "energy_above_hull_meV_per_atom": 47, "magnetic_order": "none"}, "notes_on_the_results": {"notes": ["Within 1.5 eV of the Fermi level the density of states, per eV and atom and averaged over about 0.1 eV, is highest (0.63) at −0.15 eV. Within 1.5 eV of the Fermi level it is lowest (0.26) at +1.40 eV."]}, "run_times": {"this_property": ["Our DFT code, r²SCAN single point with density of states (10 atoms, 256 k-points, 1,575-point k-mesh for the density of states): 31 s on 16 vCPUs (AMD EPYC)."]}}